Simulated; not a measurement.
{"property": "adsorption energy", "adsorbate": "thiophene", "adsorbate_name": "thiophene", "adsorbate_formula": "C4H4S", "surface": "α-quartz SiO₂(0001) with 9.7 geminal silanols per nm²", "series": ["Adsorption of aromatic rings on α-quartz SiO₂(0001) with 9.7 geminal silanols per nm², changing the ring", "Adsorption of thiophene on hydroxylated SiO₂, changing its form and face"], "definition": "The energy of the slab with one adsorbate, less those of the relaxed clean slab and the free adsorbate, so that a negative one means binding. It has no zero-point, thermal or spin–orbit term.", "method": "Plane-wave PAW DFT, with a dipole correction and Gaussian smearing of 0.01 eV, extrapolated to none. r²SCAN+rVV10 relaxed the slabs at a cutoff of 570 eV with the Γ point. rev-vdW-DF2, RPBE-D3, HSE06-D3 and ωB97M-V are self-consistent single points on those structures, at 510 eV (570 for ωB97M-V). D3 is the dftd3 library's, with zero damping for RPBE and Becke–Johnson damping for HSE06. The free adsorbate is in a box, at Γ, relaxed from a conformer that the learned potential OrbMol chose. The DFT code's cutoffs are the middle of a smooth edge, and its single points have its search for lower electronic states. The slab's runs have no spin, and that with the adsorbate was tested for a magnetic state.", "slab": "The slab was cut from the bulk crystal, with five planes of Si. Its lowest layers are held at the bulk's places, and their cut bonds are capped with OH. Its top was annealed with the learned potential PET-MAD-S 1.6, and r²SCAN+rVV10 then chose among several forms. Its cell has 35 Si, 84 O and 28 H, and one adsorbate on one side, which is 0.70 per nm².", "search": "The learned potential PET-MAD with D3 and another learned potential proposed poses from 240 starts and 50 further moves. DFT took a few steps in 10 trials, and went on to relax 4. The search was for the whole molecule, and didn't look for its reactions, whose products may lie much lower. Starts were put in contact, so a barrier may lie between the gas and a structure here.", "known_errors": "Against 14 measured energies of small molecules on hydroxylated silica, r²SCAN+rVV10 failed our check. It missed them by 0.51 eV on average (95% of their mean), mostly binding too strongly, and changes between like cases by 0.30 eV (326%). The other methods' errors in the energies were 83% in rev-vdW-DF2, 78% in RPBE-D3, 101% in HSE06-D3 and 93% in ωB97M-V. All but one of those cases set a powder against the best site of a small patch of glass, which has deep hollows and strained Si. They leave out additions across a Si–O bond, by a rule made after the first results. On quartz, the one crystal, r²SCAN+rVV10's error was 5%. In 76 adsorptions of molecules on silicon and, less often, its oxide and nitride, mostly weak ones, the mean differences from our values corrected to CCSD(T) were 8% (0.05 eV) for r²SCAN+rVV10, 10% for rev-vdW-DF2, 12% for ωB97M-V, 15% for RPBE-D3 and 17% for HSE06-D3. In 70 random cases, two searches that were at least as thorough as this one differed by over 0.05 eV in five (by up to 1.2 eV, or about 50%), and in a sixth only one of them found a minimum with the molecule whole. So a lower structure is missed in a few per cent or more. In 25 cases, 1.3 to 2 times the area moved the energy by 0.02 eV on average (1%), and 0.19 at most. In 27 cases on nine crystalline faces, a slab half as thick again moved it by 0.01 eV on average (1%) and 0.08 at most, but on rutile TiO₂(110) the thickness moved it by up to 0.3 eV (12%).", "adsorption_energy_eV": {"r²SCAN+rVV10": -0.38, "rev-vdW-DF2": -0.3, "RPBE-D3": -0.32, "HSE06-D3": -0.38, "ωB97M-V": -0.4}, "agreement": "The 5 functionals agree on the sign. They span 0.10 eV, or 26% of r²SCAN+rVV10's value.", "in_r²SCAN+rVV10": {"geometry": {"about": "A bond here is a distance within 0.4 Å of the sum of two covalent radii, or 0.3 Å with H.", "binding": "No atom of it is within bonding distance of the surface, and it has no ordinary hydrogen bond.", "pair_that_comes_nearest_to_a_bond_ang": {"adsorbate S to surface O": 3.39}, "height_of_its_lowest_S_over_the_outermost_O_ang": 2.22, "largest_move_in_the_slab_but_for_H_ang": {"O": 0.06}, "shortest_distance_to_its_periodic_images_ang": 8.6}, "parts_of_the_energy_eV": {"straining_the_slab": 0.02, "straining_the_adsorbate": 0.0, "joining_the_two_in_those_shapes": -0.4}, "rVV10's_term_within_the_whole_eV": -0.23, "bader_charges_e": {"net_on_the_adsorbate's_atoms": 0.02}, "dipole_of_the_free_adsorbate_debye": 0.51, "shift_of_the_vacuum_level_on_adsorption_eV": -0.14, "structure": {"about": "In Å, from the slab's nearest atom, with z along the outward normal.", "cell_ang": [[12.878, 0.0, 0.0], [-6.439, 11.153, 0.0], [0.0, 0.0, 30.0]], "adsorbate": ["C 2.91 1.84 3.67", "C 1.89 0.85 3.63", "C 0.77 1.27 2.98", "S 0.95 2.88 2.43", "C 2.53 3.00 3.06", "H 3.87 1.70 4.14", "H 1.99 -0.14 4.06", "H -0.15 0.74 2.80", "H 3.10 3.91 2.93"], "nearest_atoms_of_the_slab": ["O 0.00 0.00 0.00", "H 3.34 2.39 0.28", "H 2.07 0.42 0.45", "O 3.75 3.23 0.01", "H -0.42 -0.86 0.18", "H 1.10 5.15 0.34", "O 2.06 5.35 0.35", "O -1.63 2.16 0.35", "H -1.29 3.95 0.23", "O 3.01 0.62 0.36", "Si -0.72 1.27 -0.68", "O -0.89 4.81 0.02", "Si 2.98 4.47 -0.68", "H -2.59 1.98 0.33", "O 0.53 2.18 -1.17", "H 5.68 3.58 0.30"]}}, "orbital_levels_from_the_vacuum_eV": {"about": "A thin slab's edges differ from a thick crystal's, and may be those of either face. An empty level within 1.2 eV of the vacuum is left out.", "r²SCAN+rVV10": {"clean_slab_over_the_whole_zone": {"highest_filled": -8.37, "lowest_empty": -1.91}, "free_adsorbate": {"highest_filled": -6.04}, "with_the_adsorbate_on_the_mesh": {"highest_filled": -6.14, "lowest_empty": -1.77, "shares_of_those_on_the_adsorbate": [0.97, 0.01]}}, "HSE06": {"clean_slab_over_the_whole_zone": {"highest_filled": -9.29, "lowest_empty": -1.64}, "free_adsorbate": {"highest_filled": -6.53}, "with_the_adsorbate_on_the_mesh": {"highest_filled": -6.59, "lowest_empty": -1.51, "shares_of_those_on_the_adsorbate": [0.97, 0.02]}}}, "runs_below": "They are those on the slab with its adsorbate, and any that ran out of memory. The references' had like inputs, and are left out with their warnings. The first steps were stopped after six on purpose, which the DFT code can call a failure.", "run_times": ["relaxations with a learned potential, and not DFT (156 atoms): 40 s on one shared H100.", "search for poses with the learned potential PET-MAD-S 1.6.0 and D3 (156 atoms): 3,013 s on 16 vCPUs (AMD EPYC).", "r²SCAN+rVV10 first steps from several poses in the DFT code, 3 runs (156 atoms): 118 to 442 s each on 8 vCPUs (AMD EPYC).", "r²SCAN+rVV10 relaxation, 3 runs (156 atoms): 27 to 328 s each on 8 vCPUs (AMD EPYC, Intel Xeon).", "r²SCAN+rVV10 single point, 2 runs (156 atoms): 233 to 360 s each on 8 vCPUs (AMD EPYC, Intel Xeon).", "rev-vdW-DF2 and RPBE single points (156 atoms): 38 s on 8 vCPUs (AMD EPYC).", "HSE06 single point (156 atoms): 696 s on 8 vCPUs (Intel Xeon).", "run in the DFT code that needed more memory: 883 s on 8 vCPUs (Intel Xeon).", "ωB97M-V single point (156 atoms): 510 s on 16 vCPUs (AMD EPYC)."]}